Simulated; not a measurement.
{"formula": "Sr2Al3Si", "space_group": "R-3m", "property": "orbital make-up of the electronic states", "method": {"name": "r²SCAN, with Löwdin's projections of the states", "program": "our DFT code", "known_error": "In our tests on 61 crystals, our DFT code and VASP agreed within 0.05 eV on a centre and 1 point on a share nine times in ten, but another choice of orbitals often changes a share by 10 to 60% of itself, and typically moves a centre by 0.1 eV, or by 0.3 for an early metal's d and 0.7 for a metal's p."}, "notes": ["Our DFT code projects the states on free atoms' orbitals, made orthogonal by Löwdin's method, and our own script averages over energy, so counts and shares are approximate.", "A shell's centre is the mean energy of the middle 80% of its filled states, over all its element's atoms, and its marks are the means around their 10% and 90% points. Its count includes its share of the bonds, so a formally empty shell has one too.", "Energies are from the Fermi level, and states are counted down to −17 eV. A shell may have gaps between its marks, so its centre is a mean and needn't be a level. Weight in a distant band can pull a mark far out, and the centre too.", "Densities of states are of both spins, and are converged to about 5%, except beside narrow peaks and in dips. Those at the Fermi level are averaged over about 0.1 eV, so beside a steep edge they take in its tail.", "The rest of the states lies in shells that aren't named, such as most elements' outer s, or in no orbital, as between the atoms. Most metals' empty p shells aren't projected on, so their neighbours' counts and shares take in part of that weight.", "The empty d shell of Sr is projected on for the shares, and not for the counts.", "The d shell of Sr is wide enough to take in part of the neighbours' states, so its weight at the Fermi level can be too high."], "structure": {"cell": {"a": 5.666, "c": 14.505}, "sites": [["Sr", "6c", 0, 0, 0.3735], ["Al", "9d", 0.5, 0, 0.5], ["Si", "3a", 0, 0, 0]], "relaxed_in": "r²SCAN", "starting_structure": "a guess, made by putting other elements into a known structure and scaling its cell"}, "values": {"filled_shells": {"Al 3p": {"electrons_per_atom": 2.4, "centre_eV": -2.88, "lower_mark_eV": -7.2, "upper_mark_eV": -0.7}, "Si 3p": {"electrons_per_atom": 3.3, "centre_eV": -2.5, "lower_mark_eV": -5.8, "upper_mark_eV": -0.7}}, "states_at_the_fermi_level_per_eV_per_atom": 0.42, "mean_states_per_eV_per_atom_in_ranges_from_the_fermi_level": {"−1.5 to 0 eV": 0.43, "−0.3 to 0 eV": 0.32, "0 to 0.3 eV": 0.4, "0 to 1.5 eV": 0.38}, "shares_at_the_fermi_level_percent": {"Al 3p": 42, "Sr 4d": 29, "Si 3p": 13, "the rest": 16}, "states_at_the_fermi_level_per_eV_per_atom_of_its_element": {"Sr 4d": 0.37, "Al 3p": 0.35, "Si 3p": 0.33}}, "ground_state": {"method": "r²SCAN", "program": "our DFT code", "energy_above_hull_meV_per_atom": 97, "magnetic_order": "none"}, "notes_on_the_results": {"notes": ["Within 1.5 eV of the Fermi level the density of states, per eV and atom and averaged over about 0.1 eV, is highest (0.58) at the lower end of that range. Within 1.5 eV of the Fermi level it is lowest (0.26) at +0.85 eV.", "The remaining notes are on the crystal's structure and ground state.", "Another structure of this formula, one from Alexandria in space group Pmm2, lies 83 meV per atom below the crystal."]}, "run_times": {"this_property": ["Our DFT code, r²SCAN single point with density of states, 2 runs (6 atoms, 8×8×8 k-mesh, 14×14×14 k-mesh for the density of states): 8 s each on 16 vCPUs.", "Of these, the runs added for the analysis of the shells (methods run: r²SCAN) used 2.1 vCPU-minutes.", "Of these, the runs added for the analysis of the Fermi level (methods run: r²SCAN) used 2.1 vCPU-minutes.", "A calculation may also rest on runs that weren't added for it."]}}